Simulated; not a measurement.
{"property": "binding of a point defect to a dislocation", "host": "BAs", "host_structure": "zinc-blende", "dislocation": "90° Shockley partial", "burgers_vector": "1/6⟨112⟩, 1.95 Å long", "line": "⟨110⟩", "glide_plane": "{111}", "core": "As core", "form": "glide set, with the double-period reconstruction", "defect": "Ti in place of B", "series": ["Substitutes for B, and its vacancy, at the 90° Shockley partial (As core; double period) in BAs, by defect", "Ti in place of B at the dislocations of BAs, by dislocation"], "definition": "The defect's energy in the perfect crystal less that at its best place found at the core, each over the same cell without it, so that a positive value means attraction. The defect is defined by the atoms added and removed, and may take any shape. The main value has the Fermi level 15% of the way up each method's own gap, which is about as near to the middle as the clean cores stay neutral in both r²SCAN and HSE06, and on each side the charge that HSE06 makes stable there, among those found. The cores' own bands keep their filling.", "cell": "A periodic cell of 576 atoms, 13.5 Å long along the line, has two straight dislocations of opposite sign, joined by a ribbon of intrinsic stacking fault. Each lies 17 Å from the nearest other, and the cell was strained to cancel its mean stress, except along the line. The two cores are chemically unlike, and can carry opposite charges, which shifts each one's electrostatic potential. One dislocation takes the defect.", "method": "Plane-wave PAW DFT in our DFT code, at 0 K, with no vibrations or spin–orbit coupling. Every run has a cutoff of 330 eV (the middle of its fade, and below the program's default for many elements), with our DFT code's larger frozen core for As, and Gaussian smearing of 0.01 eV. r²SCAN relaxed the structures, at its own lattice. The values in HSE06 and a dielectric-dependent r²SCAN hybrid (10.7% exact exchange, which is 1/ε∞ in r²SCAN) are single points on those. Each supercell's energy follows our DFT code's search for lower electronic states, magnetic ones included. The reference is a perfect supercell of 576 atoms with the same length along the line. Forces are under 0.02 eV/Å, at the k-point (¼, ¼, ¼). Charged cells have Kumagai and Oba's correction, with r²SCAN's static permittivity (a mean of 9.4), and the two cells are aligned by the potential at the atoms farthest from the cores. A charge counts only where our own test finds its carriers bound to the defect, and not spread through the cell or along a core. A carrier that only a hybrid's own relaxation would trap is missed.", "search": "At the core the learned potential PET-MAD made 65 relaxations, from unlike sites and from random leaps. At each charge of the main search another learned potential relaxed 45 starts. DFT relaxed 21 structures: the lowest of those and some sites picked for their strain or bonding, and at other charges its own lowest and some with a bond opened. The perfect crystal was searched likewise, with 14 in DFT.", "known_errors": "This kind of calculation missed its small check against measurements. In Si, r²SCAN binds neutral O 44% and neutral B 90% more strongly than measured, and neutral Au 53% more weakly, though measurements average over sites. A weaker check of sites, mostly against images of nitride alloys, passed with 9 of 10: in eight cases in GaN, AlN and diamond (four from one experiment) r²SCAN puts the solute on the observed side of the core, as its size alone would, and in GaN it picks the dislocation that gathers more Al, but not the one that gathers more Mg. Binding energies in other hosts, and the charge levels, are unchecked. In 15 repeats, a cell with 1.8 times the atoms changed r²SCAN's binding by 0.025 eV (3%) on average, and by up to 0.08 eV (20%) for a charged dopant in GaAs. In 5, a longer line changed it by 0.016 eV (1%) on average. In 29 random cases, two searches from different seeds, one twice as wide and neither with exchanges of atoms, gave main values within 0.05 eV in 25. For a vacancy and an interstitial in SiC they differed by 0.6 and 0.7 eV (19 and 66%). In 6 cases the energy at some charge differed by over 0.1 eV, so the other charges and the levels are less sure. On 67 bindings in 14 semiconductors, r²SCAN in VASP differed by 0.024 eV (2%) on average, and at most by 0.18 eV (43%), for Cu in InP. That leaves out five in which VASP ended in another spin state, and those in which it gave no value. In 58 tests of r²SCAN, PBEsol and RPBE on small cells, these settings gave forces within 0.5% of those at 600 eV with the default cores.", "doubts": ["A charged defect's binding here includes the electrostatic potential of a charged line, which depends on the distance to the other core, and in a real crystal on its screening.", "Some of these results are doubtful; see the notes after them."], "charge": {"at_the_core": -1, "in_the_perfect_crystal": 1}, "binding_energy_eV": {"r²SCAN": 3.01, "HSE06": 2.6, "dielectric-dependent r²SCAN hybrid": 2.7}, "agreement": "All find attraction. They span 0.41 eV, or 15% of their mean size.", "by_charge": {"+2": {"r²SCAN at the core": "not calculated", "r²SCAN in the perfect crystal": "3 B + 6 As at 2.22–2.64 Å, 1.0 μB, and metastable, as freeing carriers to a band gains 0.31 eV"}, "+1": {"r²SCAN at the core": "leaves holes in a band", "r²SCAN in the perfect crystal": "4 As + 3 B at 2.33–2.79 Å, 0.0 μB"}, "0": {"r²SCAN at the core": "3 B + 6 As at 2.28–2.82 Å, 1.0 μB, and metastable, as freeing carriers to a band gains 0.76 eV", "r²SCAN in the perfect crystal": "4 As at 2.37 Å, 1.0 μB"}, "−1": {"r²SCAN at the core": "6 As + 2 B at 2.36–2.90 Å, 0.0 μB", "r²SCAN in the perfect crystal": "3 B + 6 As at 2.21–2.60 Å, 2.0 μB", "binding_eV": {"r²SCAN": 4.01, "HSE06": 3.98}}, "−2": {"r²SCAN at the core": "6 As + 2 B at 2.38–2.95 Å, 1.0 μB", "r²SCAN in the perfect crystal": "3 B + 6 As at 2.17–2.60 Å, 1.0 μB, and metastable, as freeing carriers to a band gains 0.17 eV"}, "−3": {"r²SCAN at the core": "5 As at 2.31–2.65 Å, 0.0 μB, but not stable while the clean core is neutral, so the core itself may hold these carriers", "r²SCAN in the perfect crystal": "not calculated"}}, "charge_levels": {"about": "Transitions between the charges that count, in eV above the perfect crystal's valence edge, so with no shallow, hydrogen-like ones. HSE06 has only the charges that r²SCAN makes stable, or nearly so, in or near its gap, at the core or in the crystal. The core's are given only within the window in which the clean core stays neutral, as judged by the clean array's bands and by opening a bond to trap two carriers. Here it's narrowed by a deeper trap, which separate runs found by relaxing a guest's charged form without the guest.", "r²SCAN": {"crystal's_gap": 1.4, "in_the_perfect_crystal": {"+1/0": 0.48, "0/−1": 0.94}, "window": [0.11, 0.23], "at_the_core": "none found", "binding_eV_with_the_Fermi_level_at_the_window's_ends": [2.81, 3.05]}, "HSE06": {"crystal's_gap": 1.84, "in_the_perfect_crystal": {"+1/0": 0.53, "0/−1": 1.4}, "window": [0.13, 0.6], "at_the_core": {"−1/−2": 0.52}, "binding_eV_with_the_Fermi_level_at_the_window's_ends": [2.31, 3.26]}}, "by_place": {"about": "r²SCAN's binding at each unlike place that it relaxed, with the charge 0 there and in the perfect crystal. It leaves out 3 where the defect didn't hold that charge or the other dislocation changed, which may be lower.", "columns": ["x from the core's middle (Å)", "y", "the clean site's volume (% over the crystal's)", "nearest atoms", "binding (eV)"], "rows": [[1.7, 0.6, 1.9, "3 B + 6 As at 2.28–2.82 Å", 2.31], [2.1, 2.6, 9.9, "4 As at 2.42–2.45 Å", 1.91], [-1.2, 3.0, 7.4, "4 As + 3 B at 2.40–2.79 Å", 1.84], [-3.0, -2.2, -4.3, "5 As + 3 B at 2.35–2.88 Å", 0.28], [9.0, 8.4, 0.3, "4 As at 2.37 Å", 0.06, "between the dislocations"]]}, "structures_in_r²SCAN": {"about": "Of the main states. Atoms are given in Å from the guest, with z along the line, and at the core y normal to {111}. The crystal's nearest neighbours are 2.07 Å apart. A Löwdin charge depends on its basis, and suits only a comparison of the two places.", "clean_core": {"period_ang": 6.77, "in_6.77_ang_of_line": {"rings_of_3_4_5_or_7_atoms": {"5": 4, "7": 8}, "atoms_without_their_four_usual_neighbours": {"As bonded to 1 As and 3 B": 4}}, "shortest_and_longest_bonds_ang": {"B–As": [2.02, 2.24], "As–As": [2.54, 2.55]}, "least_and_greatest_bond_angle_deg": [94, 134]}, "at_the_core": {"ang_from_the_core's_middle": 0.7, "side": "the extra half-plane's (compressed)", "clean_site's_Voronoi_volume_percent_over_the_crystal's": 1.2, "clean_site's_neighbours": {"As": 4}, "electron's_potential_energy_at_the_clean_site_over_the_far_atoms'_eV": -0.84, "nearest_atoms": "6 As + 2 B at 2.36–2.90 Å", "ang_off_its_site": 0.99, "host_atoms_that_moved_over_0.3_bonds": 2, "Lowdin_charge_e": 0.75, "moment_added_to_the_cell_muB": 0.0, "charge_correction_eV": 0.08, "atoms": ["Ti 0.00 0.00 0.00", "As -0.54 -0.15 -2.30", "As -0.54 -0.15 2.30", "As 2.56 -0.06 0.01", "As 0.03 2.63 0.00", "As -2.66 -0.14 0.00", "B -0.12 -2.13 -1.77", "B -0.12 -2.14 1.77", "As 0.86 -2.77 0.00", "B 2.79 -2.12 0.00", "B -2.90 -2.19 0.00", "B 0.68 0.71 -3.57", "B 0.68 0.71 3.58"]}, "in_the_perfect_crystal": {"nearest_atoms": "4 As + 3 B at 2.33–2.79 Å", "ang_off_its_site": 0.92, "host_atoms_that_moved_over_0.3_bonds": 0, "Lowdin_charge_e": 0.76, "moment_added_to_the_cell_muB": 0.0, "charge_correction_eV": 0.09, "atoms": ["Ti 0.00 0.00 0.00", "As -1.81 -1.17 -0.87", "As 0.50 2.10 -0.87", "As 1.66 -1.17 1.14", "B -2.52 -0.33 0.92", "B -0.53 2.49 0.92", "B 0.47 -0.33 2.66", "As 1.32 -0.93 -2.27", "As -1.51 -1.03 2.62", "As -2.50 1.77 0.91", "As 0.46 1.77 2.62", "B 2.48 2.55 -0.76", "B 3.49 -0.30 0.99", "B -1.58 -3.19 -0.76", "B 1.45 -3.19 0.99", "B -2.60 -0.30 -2.53", "B -0.58 2.55 -2.53"]}}, "notes_on_the_results": {"doubts": ["Atoms over two bonds from the defect moved by up to 0.9 Å, so the core has shifted or been rebuilt, and the value holds for one defect in each 14 Å of line.", "Our DFT code warned of gap_may_close in the dielectric-dependent r²SCAN hybrid."]}, "run_times": ["r²SCAN relaxation of the host alone in the dipole's cell, with a search for lower electronic states, in our DFT code (576 atoms): 20 s on one H100.", "a search of a defect's sites and shapes, with the learned potential PET-MAD, 2 runs (576 atoms): 444 to 757 s each on 16 vCPUs (AMD EPYC 9755).", "r²SCAN relaxation of the defect in the dipole's cell, with a search for lower electronic states, in our DFT code, 21 runs (576 atoms): 35 to 77 s each on one H100.", "relaxations with a learned potential, and not DFT, 10 runs (576 atoms): 3 to 11 s each on one shared H100.", "r²SCAN relaxation of the host after the guest has left, in the dipole's cell, with a search for lower electronic states, in our DFT code, 7 runs (576 atoms): 22 to 32 s each on one H100.", "HSE06 single point of the defect in the dipole's cell, with a search for lower electronic states, in our DFT code, 3 runs (576 atoms): 57 to 93 s each on one H100.", "HSE06 single point of the host alone in the dipole's cell, with a search for lower electronic states, in our DFT code (576 atoms): 34 s on one H100.", "r²SCAN relaxation of carriers that the clean core traps, in the dipole's cell, with a search for lower electronic states, in our DFT code, 2 runs (576 atoms): 22 s each on one H100.", "HSE06 single point of carriers that the clean core traps, in the dipole's cell, with a search for lower electronic states, in our DFT code (576 atoms): 34 s on one H100.", "dielectric-dependent r²SCAN hybrid single point of the defect in the dipole's cell, with a search for lower electronic states, in our DFT code (576 atoms): 80 s on one H100.", "dielectric-dependent r²SCAN hybrid single point of the host alone in the dipole's cell, with a search for lower electronic states, in our DFT code (576 atoms): 42 s on one H100.", "r²SCAN relaxation of the host alone in the perfect supercell, with a search for lower electronic states, in our DFT code (576 atoms): 20 s on one H100.", "r²SCAN relaxation of the defect in the perfect supercell, with a search for lower electronic states, in our DFT code, 14 runs (576 atoms): 32 to 71 s each on one H100.", "HSE06 single point of the defect in the perfect supercell, with a search for lower electronic states, in our DFT code, 5 runs (576 atoms): 44 to 160 s each on one H100.", "HSE06 single point of the host alone in the perfect supercell, with a search for lower electronic states, in our DFT code (576 atoms): 38 s on one H100.", "dielectric-dependent r²SCAN hybrid single point of the defect in the perfect supercell, with a search for lower electronic states, in our DFT code (576 atoms): 55 s on one H100.", "dielectric-dependent r²SCAN hybrid single point of the host alone in the perfect supercell, with a search for lower electronic states, in our DFT code (576 atoms): 47 s on one H100."]}